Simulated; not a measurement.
{"formula": "Ru5Ga6", "space_group": "Immm", "property": "Bader charges", "method": {"name": "r²SCAN, with Bader's analysis of the density", "program": "our DFT code", "known_error": "In our tests on over 100 crystals, our DFT code's and VASP's mean charges of an element differed by 0.01 e in the median, and by about 0.3 e at most, in perchlorates, where our DFT code's match a calculation with all the electrons."}, "notes": ["Sites are numbered by element in the order of the structure's list, and are given only where an element's atoms differ by 0.05 e or more.", "A Bader charge is not an oxidation state: in a salt it's usually smaller, and in an alloy it also counts how the atoms share the space.", "Our own script averages the atoms' charges, and gives any maximum of the density on a bond between two like atoms of a non-metal or metalloid to those atoms.", "Electrons between the atoms, as in an electride, count as an atom's unless the density has a maximum there."], "values": {"mean_charges_e": {"Ru": -0.61, "Ga": 0.51}, "charges_of_unlike_sites_e": {"Ru1": -0.68, "Ru2": -0.66, "Ru3": -0.53}, "mean_basin_volumes_Å3": {"Ru": 16.9, "Ga": 12.3}}, "structure": {"cell": {"a": 4.196, "b": 6.004, "c": 12.551}, "sites": [["Ru", "2a", 0, 0, 0], ["Ru", "4i", 0, 0, 0.3375], ["Ru", "4j", 0.5, 0, 0.1663], ["Ga", "4h", 0, 0.2481, 0.5], ["Ga", "8l", 0, 0.2524, 0.1645]], "relaxed_in": "r²SCAN", "starting_structure": "a calculated one from the Alexandria database"}, "ground_state": {"method": "r²SCAN", "program": "our DFT code", "energy_above_hull_meV_per_atom": 56, "magnetic_order": "none"}, "run_times": {"this_property": ["Our DFT code, r²SCAN single point with Bader charges (11 atoms, 540 k-points): 46 s on 4 vCPUs (Intel Xeon)."]}}